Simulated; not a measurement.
{"formula": "MgZn4Se5", "space_group": "P3m1", "property": "a calculation that gave no result", "of": {"calculation": "a search for hops in a learned potential", "settings": {"ion": "Se", "by": "interstitial"}}, "method": {"name": "a search for hops in a learned potential, for the crystal as relaxed in r²SCAN", "program": "UPET 0.3.1, and the DFT code"}, "notes": ["The remaining notes are on the crystal's structure and ground state.", "The gap in r²SCAN is typically 20 to 30% too narrow, by our tests."], "structure": {"cell": {"a": 4.038, "c": 33.209}, "sites": [["Mg", "1a", 0, 0, 0], ["Mg", "1a", 0, 0, 0.2048], ["Zn", "1a", 0, 0, 0.4056], ["Zn", "1a", 0, 0, 0.6024], ["Zn", "1a", 0, 0, 0.7991], ["Zn", "1b", "1/3", "2/3", 0.1023], ["Zn", "1b", "1/3", "2/3", 0.3072], ["Zn", "1b", "1/3", "2/3", 0.504], ["Zn", "1b", "1/3", "2/3", 0.7008], ["Zn", "1b", "1/3", "2/3", 0.8974], ["Se", "1a", 0, 0, 0.1271], ["Se", "1a", 0, 0, 0.3315], ["Se", "1a", 0, 0, 0.5283], ["Se", "1a", 0, 0, 0.7251], ["Se", "1a", 0, 0, 0.9222], ["Se", "1b", "1/3", "2/3", 0.0285], ["Se", "1b", "1/3", "2/3", 0.2334], ["Se", "1b", "1/3", "2/3", 0.4299], ["Se", "1b", "1/3", "2/3", 0.6267], ["Se", "1b", "1/3", "2/3", 0.8234]], "relaxed_in": "r²SCAN", "starting_structure": "a calculated one from the Alexandria database"}, "ground_state": {"method": "r²SCAN", "program": "dft", "energy_above_hull_meV_per_atom": 14, "magnetic_order": "none"}, "notes_on_the_results": {"notes": ["No barrier is given for interstitial Se, since the learned potential PET-MAD lets the extra Se bond to another, as a neutral atom would and an ion wouldn't, so it may have missed the ion's own hops. So DFT had no sound path to calculate. The search ran in the learned potential PET-MAD, in a supercell of 80 atoms that repeats every 8.1 Å, with the crystal's lattice held. The interstitial and its saddles were then relaxed again in a cell of 320 atoms (16.1 Å), whose energies are given. The potential has no notion of charge. The interstitial can rest in several forms. Form A is at (0.17, 0.34, 0.97), with 3 Mg at 2.51 to 2.84 Å, 1 Zn at 3.09 Å and 2 Se at 2.41 to 2.81 Å (1 atom of Mg has moved 1.2 Å). Form B, which is 0.03 eV higher, is at (0.18, 0.35, 0.17), with 3 Mg at 2.50 to 2.85 Å, 1 Zn at 3.09 Å and 2 Se at 2.42 to 2.80 Å (1 atom of Mg has moved 1.1 Å). Form C, which is 0.16 eV lower, is a pair of Se atoms 2.41 Å apart that share one Se5 site. Form D, which is 0.17 eV lower, is a pair of Se atoms 2.41 Å apart that share one Se1 site. Form E, which is 0.41 eV higher, is a pair of Se atoms 2.34 Å apart that share one Se1 site. Form F, which is 0.28 eV higher, is a pair of Se atoms 2.39 Å apart that share one Se6 site. Form G, which is 0.29 eV higher, is a pair of Se atoms 2.39 Å apart that share one Se7 site. Form H is 0.34 eV higher. Energies are counted from the interstitial's lowest form. The interstitial's lowest hops are one from form C to form C, of 2.14 Å along a, with its saddle at 0.25 eV (0.58 in the smaller cell); one from form D to form D, of 2.14 Å along a, at 0.26 eV (0.61 in the smaller cell); one from form B to form E, in which 2 atoms move, but not in step, by 1.22 and 0.87 Å, at 0.32 eV in the smaller cell; one from form F to form F, in which the interstitial only turns in place, 2 atoms moving by 1.14 and 0.79 Å, at 0.59 eV; one from form G to form G, of 1.21 Å along a, at 0.63 eV. A saddle that is given only for the smaller cell couldn't be followed into the larger. Of 16 candidate hops, 10 were followed to a saddle, and 3 of those proved to be several hops in a row. As the potential relaxes them, without DFT, the hops that it followed to a saddle cross the crystal in the ab plane at 0.74 eV, which fails a check and may be far off. That figure doesn't count as a value. Every barrier, place, length and energy here, but the perfect crystal's, comes from structures that the learned potential relaxed and DFT didn't. The potential's own figures are also in doubt, since the interstitial's forms shift against each other by 0.50 eV between supercells of 80 and 320 atoms. Within one search, any second potential only recalculates the energies, with no atom moved, and its figures aren't given here."]}, "run_times": {"this_calculation": ["The learned potential PET-MAD, relaxations and nudged elastic bands for an interstitial's hops, then single points of the smaller cell in PET-OMat (81 atoms, at least 10 paths, minima and saddles relaxed again with 321 atoms): 57 min on 16 vCPUs (AMD EPYC)."]}}